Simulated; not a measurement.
{"formula": "TlSbTe2", "space_group": "R-3m", "property": "phonon spectrum", "method": {"name": "harmonic phonons by finite displacements in r²SCAN+rVV10", "program": "The DFT code for the forces and phonopy 4.13 for the interpolation, with our own scripts for the force constants and sums", "known_error": "In our tests of r²SCAN on insulators without moments, the highest optical frequency at Γ, without any longitudinal shift, was typically 1.3% from the measured one (91 crystals) and the entropy at 298 K 1.2% (62), with nine in ten within about 6 and 4%, but one soft polar mode was 30% too low."}, "notes": ["The force constants are from frozen waves at 4 distinct wavevectors, on a superlattice that is at least 8 Å across.", "The band gap in r²SCAN+rVV10 is too small for Born charges, so the LO–TO splitting is left out near Γ, and the top of each band of modes may be too low. So may the highest frequency, and any gap between the bands may be too wide or not be real.", "On a superlattice under 10 Å across the displacements may be off by 5% or more, since it has few of the long waves on which they rest.", "The sums over the modes are given whether or not the crystal survives to each temperature, and leave out anharmonicity and thermal expansion.", "An instability between the calculated wavevectors could be missed, as could a weak one to a uniform strain.", "The Debye temperature is that of a Debye spectrum with the same mean frequency, and can lie far from the usual one, which rests on the sound waves.", "The dispersion's lines are in the reciprocal axes of the conventional cell, and run from Γ up to the wave that doubles the primitive cell. A point with * is interpolated, which is least sure for the lowest branches, and can make a real mode imaginary. On a superlattice under 10 Å across, a low mode with * can be off by half or more, as one was in our test of HfVGe. Without the LO–TO splitting, its longitudinal modes may be too low at ζ = 0, and any interpolated point is less sure.", "Wavevectors q are in the reciprocal axes of the conventional cell.", "The vibrations are calculated without spin–orbit coupling, which can shift them with such heavy atoms.", "The remaining notes are on the crystal's structure and ground state.", "The ground state's two gaps alone don't show whether spin–orbit coupling has inverted the bands.", "Without spin–orbit coupling, a narrow gap in r²SCAN+rVV10 of a compound of Sb, Te, Hg or Tl can be too wide as well as too narrow.", "With spin–orbit coupling a gap in r²SCAN+rVV10 is usually too narrow, unless the bands are inverted, so it needn't be nearer the real one than the gap without."], "caution": "Some of these results are doubtful; see the notes after them.", "values": {"has_imaginary_modes": false, "highest_frequency_cm-1": 158, "optical_frequencies_at_gamma_cm-1": [48, 49, 49, 52, 52, 102, 102, 109, 136], "frequencies_at_zone_boundary_cm-1": {"q = (0, 1/2, 1)": [28, 30, 38, 49, 56, 66, 70, 77, 98, 98, 107, 125], "q = (0, 0, 3/2)": [32, 32, 37, 37, 44, 56, 85, 85, 101, 101, 114, 158], "q = (1/2, 0, 1/2)": [38, 41, 47, 51, 52, 76, 76, 86, 94, 96, 106, 138]}, "dispersion_cm-1": {"(ζ, 0, 0)": {"ζ = 0": [0, 0, 0, 48, 49, 49, 52, 52, 102, 102, 109, 136], "ζ = 3/8*": [37, 40, 41, 50, 54, 74, 78, 84, 93, 95, 101, 131], "ζ = 3/4*": [31, 35, 43, 48, 56, 75, 79, 85, 93, 100, 112, 131], "ζ = 9/8*": [31, 32, 42, 43, 47, 59, 77, 82, 99, 100, 108, 147], "ζ = 3/2": [28, 30, 38, 49, 56, 66, 70, 77, 98, 98, 107, 125]}, "(ζ, ζ, 0)": {"ζ = 0": [0, 0, 0, 48, 49, 49, 52, 52, 102, 102, 109, 136], "ζ = 1/6*": [31, 37, 43, 50, 56, 75, 79, 85, 88, 92, 106, 120], "ζ = 1/4*": [37, 39, 41, 51, 66, 78, 82, 88, 89, 94, 113, 113], "ζ = 1/3*": [38, 40, 42, 56, 77, 77, 89, 90, 90, 93, 104, 105], "ζ = 1/2": [28, 30, 38, 49, 56, 66, 70, 77, 98, 98, 107, 125]}, "(0, 0, ζ)": {"ζ = 0": [0, 0, 0, 48, 49, 49, 52, 52, 102, 102, 109, 136], "ζ = 3/8*": [11, 11, 16, 48, 48, 51, 56, 56, 103, 103, 108, 141], "ζ = 3/4*": [20, 20, 30, 45, 45, 56, 67, 67, 103, 103, 108, 149], "ζ = 9/8*": [27, 27, 40, 41, 41, 57, 79, 79, 103, 103, 112, 156], "ζ = 3/2": [32, 32, 37, 37, 44, 56, 85, 85, 101, 101, 114, 158]}}, "density_of_states": {"bin_width_cm-1": 10, "percent_of_modes": [0, 0, 1, 16, 12, 9, 5, 13, 12, 15, 9, 3, 4, 2, 0, 0]}, "mean_frequency_cm-1": 73, "mean_frequency_by_element_cm-1": {"Tl": 44, "Sb": 78, "Te": 85}, "debye_temperature_of_the_mean_frequency_K": 140, "widest_gap_cm-1": 0, "zero_point_energy_meV_per_atom": 13.6, "vibrational_free_energy_meV_per_atom": {"50 K": 11, "100 K": 0, "200 K": -37, "298 K": -86, "600 K": -283, "1000 K": -604}, "vibrational_entropy_J_per_K_mol_atoms": {"50 K": 13.0, "100 K": 27.1, "200 K": 43.4, "298 K": 53.2, "600 K": 70.5, "1000 K": 83.3}, "isochoric_heat_capacity_J_per_K_mol_atoms": {"50 K": 17.3, "100 K": 22.5, "200 K": 24.3, "298 K": 24.6, "600 K": 24.9, "1000 K": 24.9}, "isochoric_specific_heat_at_298_K_J_per_g_K": 0.17, "mean_on_site_force_constant_N_per_m": {"Tl": 26, "Sb": 51, "Te": 58}, "rms_displacement_along_one_axis_at_298_K_Å": {"Tl": 0.149, "Sb": 0.129, "Te": 0.106}, "rms_displacement_along_one_axis_at_0_K_Å": {"Tl": 0.045, "Sb": 0.046, "Te": 0.041}, "rms_displacement_by_axis_at_298_K_Å": {"Tl": {"c": 0.145, "perpendicular to c": 0.15}, "Sb": {"c": 0.137, "perpendicular to c": 0.125}, "Te": {"c": 0.113, "perpendicular to c": 0.102}}}, "structure": {"cell": {"a": 4.438, "c": 23.419}, "sites": [["Tl", "3a", 0, 0, 0], ["Sb", "3b", 0, 0, 0.5], ["Te", "6c", 0, 0, 0.2402]], "relaxed_in": "r²SCAN+rVV10", "starting_structure": "a measured one from the Crystallography Open Database"}, "ground_state": {"method": "r²SCAN+rVV10", "program": "dft", "energy_above_hull_meV_per_atom": 0, "magnetic_order": "none"}, "notes_on_the_results": {"notes": ["With so small a gap the electrons are smeared by 0.15 eV, as a metal's are, which can put some of them across it.", "The zone's boundary is listed only where a wave doubles the cell. The softest mode there has 63% of its kinetic energy on Tl, 20% on Sb and 17% on Te, and moves the atoms mostly along c. Tl moves furthest.", "The spectrum has no gap wider than 6 cm⁻¹.", "The remaining notes are on the crystal's structure and ground state.", "Learned potentials relaxed some other structures of this formula and put them higher, and DFT didn't calculate them, so one may still be lower."]}, "run_times": {"this_property": ["r²SCAN+rVV10 single point (4 atoms, 1,568 k-points): 24 s on 4 vCPUs (AMD EPYC).", "r²SCAN+rVV10 single point, 18 runs: from 22 s (4 atoms, 1,568 k-points) to 64 s (8 atoms, 784 k-points) on 16 vCPUs (AMD EPYC), summing to 11 min.", "phonopy, phonon spectrum and thermal properties from given force constants (4 atoms): 2 s on 4 vCPUs (Intel Xeon).", "phonopy, phonon density of states from given force constants (4 atoms): 2 s on 4 vCPUs (Intel Xeon).", "phonopy, phonon dispersion from given force constants (4 atoms): 1 s on 4 vCPUs (Intel Xeon).", "Together these used 3.1 vCPU-hours."]}}